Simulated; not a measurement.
{"material": "amorphous Hf₇₂Al₂₈ oxide", "nominal_atomic_percent": {"Al": 9.79, "Hf": 25.17, "O": 65.03}, "how_its_cells_were_made": "The learned potential PET-MAD-S 1.6 cooled 6 melts of about 102 atoms (starting temperature 4100 to 4500 K) at 89 to 98 K/ps, with its pressure corrected to DFT's, to 45% of their starting temperature, and then to 300 K in a few ps. VASP, in r²SCAN+rVV10 without spin, then relaxed each glass's atoms and volume at 0 K. Springs kept the hot anions from pairing. So fast a quench leaves more disorder than a real glass has, and the composition may really crystallise or unmix.", "cell": "Number 5 of 6. One cell's values scatter about the glass's.", "atoms_in_the_cell": {"Al": 10, "Hf": 25, "O": 65}, "structure": {"method": "A learned potential's quench, last relaxed in r²SCAN+rVV10 by our DFT code.", "cubic_cell_side_angstrom": 10.682, "positions_angstrom": {"Al": [[6.22, 0.69, 6.22], [4.96, 4.46, 0.06], [5.86, 8.55, 2.54], [8.69, 8.71, 1.79], [8.51, 9.61, 4.82], [8.49, 3.51, 1.53], [6.22, 8.38, 5.76], [0.29, 6.73, 1.09], [3.09, 8.43, 1.67], [0.75, 3.98, 2.69]], "Hf": [[9.9, 9.26, 9.81], [5.95, 5.74, 8.28], [5.88, 2.87, 3.26], [7.76, 6.07, 3.75], [7.77, 3.24, 6.0], [0.26, 1.59, 5.0], [9.9, 4.59, 9.22], [2.82, 10.08, 9.43], [2.52, 6.78, 9.48], [8.55, 6.73, 6.95], [3.02, 3.09, 5.6], [2.93, 6.94, 6.29], [0.55, 8.99, 6.8], [9.22, 0.85, 2.54], [3.76, 9.87, 4.91], [4.67, 2.1, 8.64], [0.76, 7.5, 3.95], [7.96, 1.94, 9.19], [2.46, 1.03, 2.53], [7.75, 6.39, 0.29], [5.03, 0.61, 0.65], [4.31, 5.74, 3.2], [0.31, 4.78, 5.68], [0.56, 1.51, 8.25], [2.05, 3.81, 0.0]], "O": [[10.16, 8.88, 4.99], [9.09, 2.98, 7.89], [9.67, 10.14, 1.06], [1.13, 2.69, 6.68], [5.87, 9.73, 1.27], [4.29, 3.11, 7.04], [1.28, 3.29, 4.26], [5.72, 3.89, 9.16], [6.63, 7.43, 7.29], [3.41, 5.39, 0.01], [1.1, 5.09, 1.33], [0.24, 0.3, 6.55], [7.09, 4.89, 6.79], [7.79, 7.83, 5.04], [5.57, 9.23, 4.13], [3.15, 9.76, 2.87], [9.31, 0.52, 9.18], [3.89, 2.87, 10.43], [9.6, 8.33, 7.87], [2.87, 0.26, 0.59], [8.52, 3.43, 10.46], [1.62, 7.62, 2.08], [5.27, 4.34, 1.83], [0.46, 2.9, 9.74], [9.65, 3.17, 5.33], [3.94, 6.24, 8.04], [2.37, 4.93, 6.12], [2.87, 6.66, 4.22], [9.7, 5.83, 0.14], [9.85, 7.47, 2.41], [7.22, 9.96, 6.06], [8.05, 5.92, 8.92], [8.16, 9.8, 3.06], [4.55, 0.32, 6.36], [8.37, 8.28, 0.02], [0.85, 10.14, 8.83], [9.1, 0.75, 4.57], [2.23, 8.22, 7.94], [3.22, 8.39, 10.57], [9.12, 5.79, 5.21], [2.65, 1.13, 4.63], [0.61, 7.83, 10.33], [7.27, 7.53, 2.17], [4.66, 0.05, 9.29], [4.5, 7.47, 2.11], [10.06, 5.37, 7.43], [5.81, 6.32, 4.21], [5.89, 6.05, 10.35], [0.52, 0.75, 3.07], [7.27, 4.11, 4.17], [4.45, 8.24, 6.06], [0.43, 5.51, 3.74], [6.46, 1.91, 4.98], [4.56, 1.5, 2.44], [1.23, 5.26, 9.31], [0.82, 6.93, 6.02], [2.55, 1.34, 8.6], [7.95, 5.12, 1.91], [2.05, 8.91, 5.32], [6.71, 1.78, 7.54], [4.25, 3.84, 4.17], [1.95, 2.84, 1.78], [9.95, 2.98, 2.32], [6.32, 1.63, 10.27], [7.53, 2.11, 2.13]]}}, "density": {"method": "The volume that VASP's r²SCAN+rVV10 gave after the learned potential's quench.", "known_error": "It was 4% from the measured density (root mean square) in 45 oxide glasses and dense films.", "g_per_cm3": 7.86}, "thermal_conductivity": {"method": "Calculated by the harmonic theory of Allen and Feldman, in r²SCAN+rVV10 without spin, by our plane-wave PAW DFT code. That relaxed the cell's atoms again at its volume, to 0.003 eV/Å, and found its force constants by perturbation theory, at 500 eV and Γ. They were interpolated to 4×4×4 wavevectors, with the long-ranged forces of the Born charges. A mode's diffusivity sums its couplings to the others by the heat flux, and we gave that sum's delta function a Gaussian's standard deviation of 1.2 meV, which is four spacings of the lower half of the modes. The modes have Bose–Einstein statistics, and the structure is frozen at every temperature. Anharmonicity, the long free paths of sound waves, any electrons' heat and a film's interfaces are left out.", "known_error": "It usually reads low, and it failed its check on films. For about 55 bulk oxide glasses at room temperature, it gave a median 0.8 of the measured value, and 0.65 to 1.1 for eight in ten. About a quarter of those were measured as diffusivities, which we multiplied by our own heat capacities. For 19 oxide and nitride films the median was 0.8 too, but that range was 0.5 to 1.6, and it predicted the changes between one laboratory's films no better than assuming none. In–Zn and In–Ga–Zn oxides read 0.45 to 0.75, and no oxide of Hf or Zr could be checked. Other temperatures are nearly unchecked, and the cold values can be much lower still, as Si₃N₄'s was at 100 K.", "at_300_k_w_per_m_k": 0.832, "along_x_y_and_z_at_300_k_w_per_m_k": [0.884, 0.799, 0.813], "by_temperature_w_per_m_k": {"100 K": 0.378, "150 K": 0.538, "200 K": 0.665, "250 K": 0.761, "300 K": 0.832, "400 K": 0.923, "500 K": 0.975, "600 K": 1.01}}, "dielectric_response": {"method": "Perturbation theory in r²SCAN+rVV10 by our DFT code, on a shifted 2×2×2 mesh, with the ions' part from the harmonic modes at Γ. One soft mode can dominate that part in a cell.", "known_error": "These weren't themselves checked against measurements. In 356 oxide cells both constants were a median 2% above those of a method in VASP, whose static constant erred by about 25% against measured oxides. That one was 1.6 to 1.8 times too high for five of nine films with much La or Zr, and only 0.4 to 0.6 of the four highest measured constants, those of Nb₂O₅, SrTa₂O₆, LaLuO₃ and a bismuth borate.", "electronic_dielectric_constant": 3.9, "static_dielectric_constant": 15.0, "mean_born_charges_e": {"Al": 3.01, "Hf": 4.83, "O": -2.32}}, "run_times": ["r²SCAN+rVV10 relaxation, perturbation theory with a field and Allen–Feldman sums in our DFT code (100 atoms): 944 s on 16 vCPUs (AMD EPYC)."]}